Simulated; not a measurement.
{"formula": "Cd2Sn2AsP3", "space_group": "C2", "property": "point defect", "of": {"defect": "P on As's site"}, "method": {"name": "r²SCAN+rVV10 supercell at one k-point, searched from several starting structures in PBEsol, corrected for its size, and set against HSE06's band edges", "program": "VASP 6.6.1, with our DFT code for the band edges and the permittivity, and pydefect 0.10.1 for the correction"}, "notes": ["Charges from +2 to −2 were calculated, in a supercell of 48 atoms whose images lie 11.1 Å apart. There, at one mean-value k-point, away from Γ, VASP relaxed 18 defect structures with PBEsol, and then, with r²SCAN+rVV10, the best at each charge that the defect held. A relaxation stops, often at its first step in the second functional, once it is predicted to gain under 4 meV more in the first or 8 meV in the second, and that gain is counted. One that runs out of steps may have up to 50 meV left. The size correction (after Kumagai and Oba) uses a static permittivity of 13.9 to 14.3 by axis.", "An electron that might trap itself beside it wasn't sought. Only the nearest neighbours are listed, so longer bonds may be left out."], "caution": "Some of these results are doubtful; see the notes after them.", "values": {"host_band_gap_eV": 0.97, "stable_charges": [0], "transition_levels": [], "formation_energy_with_fermi_level_at_valence_band_top_eV": {"+2": 0.98, "0": 0.01}, "formation_energy_with_fermi_level_in_mid_gap_eV": 0.01, "growth_for_these_energies": {"favours_the_defect": "most", "chemical_potentials_from_elements_at_0_K_eV": {"P": -0.06, "As": -0.09}, "in_equilibrium_with": ["solid CdSnAs₂ from the Materials Project", "solid CdSnP₂ from the Materials Project"]}}, "structure": {"cell": {"a": 13.079, "b": 5.939, "c": 5.977, "beta": 116.97}, "sites": [["Cd", "4c", 0.1297, 0, 0.8697], ["Sn", "4c", 0.1256, 0.511, 0.3785], ["As", "2a", 0, 0.2561, 0], ["P", "2b", 0, 0.751, 0.5], ["P", "4c", 0.2505, 0.2596, 0.7409]], "relaxed_in": "r²SCAN+rVV10", "starting_structure": "a calculated one from the Open Quantum Materials Database"}, "ground_state": {"method": "r²SCAN+rVV10", "program": "our DFT code", "energy_above_hull_meV_per_atom": 2, "magnetic_order": "none"}, "notes_on_the_results": {"notes": ["Aligned by the mean electrostatic potential, HSE06's valence-band top lies 0.22 eV below r²SCAN+rVV10's, and its conduction-band bottom 0.16 eV above r²SCAN+rVV10's, whose gap is 0.59 eV with the supercell's settings. These values leave out spin–orbit coupling, which narrows the ground state's gap by 0.02 eV. Unless it is said below, a deep level stays put while those edges move, so its depth changes by that edge's shift.", "The defect is neutral at every Fermi level, with no level in the gap. No positive state was found to be stable in the gap (though the crossing (+2/0) lies only 0.49 eV inside the valence band).", "At a charge of 0, it has 2 Sn at 2.52 Å and 2 Cd at 2.58 Å, where As had 2 Sn at 2.60 Å and 2 Cd at 2.64 Å.", "These energies put the crystal 2 meV per atom above its competing phases of other formulas, which is within the functional's error, so it is taken as level with them, which narrows the chemical potentials' range or fixes them.", "These numbers aren't settled, and are only for information. With the Fermi level at the valence-band top, the formation energy came out at 4.43 eV at a charge of −2.", "The remaining notes are on the crystal's structure and ground state.", "At its size, the gap in r²SCAN+rVV10 is typically 20 to 40% too narrow, by our tests, and can be under half the real one."], "on_the_method": {"known_error": "This sort of defect wasn't checked systematically, but donors' levels deeper than 0.1 eV were 0.4 eV from measured ones on average, and anion vacancies' 0.6 eV; formation energies were 0.5 eV off for Schottky and Frenkel pairs, nearly all in halides, and a like calculation of neutral oxygen vacancies was 0.8 eV off."}}, "run_times": {"this_property": ["Our DFT code, r²SCAN single point, 2 runs (8 atoms): 12 s (48 k-points) and 27 s (200 k-points) on 4 vCPUs.", "Our DFT code, r²SCAN single point with band energies, 2 runs (8 atoms, 128 k-points): 17 s (bands at 5 k-points) and 34 s (bands at 194 k-points) on 4 vCPUs (Intel Xeon 6975P-C).", "Our DFT code, HSE06 single point (8 atoms, 75 k-points): 68 s on 16 vCPUs (AMD EPYC).", "Our DFT code, r²SCAN single point with band energies (8 atoms, 5×5×5 k-mesh, bands at 4 k-points): 10 s on 4 vCPUs (Intel Xeon 6975P-C).", "Our DFT code, r²SCAN DFPT Γ-point phonons, permittivity and Born charges with their ground state (8 atoms, 200 k-points, further k-points of its own for the field's response): 20 min on 4 vCPUs (Intel Xeon Platinum 8259CL).", "pydefect, finite-size charge corrections, 16 runs: 2 to 5 s each on 4 vCPUs, summing to 55 s.", "Its runs, timed or not, include those on the perfect crystal, and any on an element, but not those behind its hull of competing phases."]}}